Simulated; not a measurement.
{"formula": "Zr5MoRh4", "space_group": "P4/mmm", "property": "plasma frequency and Fermi velocity", "method": {"name": "r²SCAN", "program": "The DFT code and BoltzTraP2 26.3.1", "known_error": "In our tests on 28 metals, its plasma frequencies missed the measured ones by 13% in the median and were mostly too high, most of all in the magnets Fe and FeSn, at 1.7 and 2.6 times the measured."}, "notes": ["BoltzTraP2 interpolated the bands from 1890 irreducible k-points. The sums over the Fermi surface are at 300 K, without spin–orbit coupling. The plasma frequency is Drude's, unscreened. All electrons are taken to have one mean free path λ, which isn't calculated. Correlations that make electrons heavier are left out."], "structure": {"cell": {"a": 3.331, "c": 16.068}, "sites": [["Zr", "1a", 0, 0, 0], ["Zr", "2g", 0, 0, 0.1986], ["Zr", "2g", 0, 0, 0.4001], ["Mo", "1d", 0.5, 0.5, 0.5], ["Rh", "2h", 0.5, 0.5, 0.0988], ["Rh", "2h", 0.5, 0.5, 0.2926]], "relaxed_in": "r²SCAN", "starting_structure": "a calculated one from the Alexandria database"}, "values": {"plasma_frequency_eV": 4.4, "rms_fermi_velocity_1e5_m_per_s": 4.37, "resistivity_times_mean_free_path_1e-16_ohm_m2": 11.9, "lowest_plasma_frequency_eV": 2.94, "highest_plasma_frequency_eV": 4.97, "resistivity_times_mean_free_path_along_best_axis_1e-16_ohm_m2": 9.23, "resistivity_times_mean_free_path_along_worst_axis_1e-16_ohm_m2": 28.4}, "ground_state": {"method": "r²SCAN", "program": "dft", "energy_above_hull_meV_per_atom": 42, "magnetic_order": "none"}, "notes_on_the_results": {"notes": ["The plasma frequency is 4.97 eV in the ab plane and 2.94 along c, with a root mean square of 4.40. On their own k-mesh, these sums have 0.69 states per eV and atom at the Fermi level.", "The resistivity times λ is 9.23 × 10⁻¹⁶ Ω m² in the ab plane and 28.4 along c, with a harmonic mean of 11.9."]}, "run_times": {"this_property": ["r²SCAN single point with band energies (10 atoms, 288 k-points, bands at 56 k-points): 16 s on 4 vCPUs (AMD EPYC).", "r²SCAN single point with band energies, 9 runs (10 atoms, 288 k-points): from 10 s (bands at 128 k-points) to 27 s (bands at 945 k-points) on 16 vCPUs (AMD EPYC), summing to 3.0 min.", "BoltzTraP2, band interpolation and Boltzmann transport, 5 runs (10 atoms, 9 bands): from 4 s (56 irreducible k-points) to 30 s (1,890 irreducible k-points) on 4 vCPUs (AMD EPYC), summing to 54 s.", "Together these used 52 vCPU-minutes."]}}